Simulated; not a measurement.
{"formula": "Sc2ZrRh5Si2", "space_group": "P4/mbm", "property": "orbital make-up of the electronic states", "method": {"name": "r²SCAN, with Löwdin's projections of the states", "program": "our DFT code", "known_error": "In our tests on 61 crystals, our DFT code and VASP agreed within 0.05 eV on a centre and 1 point on a share nine times in ten, but another choice of orbitals often changes a share by 10 to 60% of itself, and typically moves a centre by 0.1 eV, or by 0.3 for an early metal's d and 0.7 for a metal's p."}, "notes": ["Our DFT code projects the states on free atoms' orbitals, made orthogonal by Löwdin's method, and our own script averages over energy, so counts and shares are approximate.", "A shell's centre is the mean energy of the middle 80% of its filled states, over all its element's atoms, and its marks are the means around their 10% and 90% points. Its count includes its share of the bonds, so a formally empty shell has one too.", "Energies are from the Fermi level, and states are counted down to −12 eV, or −17 for Sc 3d, Zr 4d and Si 3p. A shell may have gaps between its marks, so its centre is a mean and needn't be a level. Weight in a distant band can pull a mark far out, and the centre too.", "Densities of states are of both spins, and are converged to about 5%, except beside narrow peaks and in dips. Those at the Fermi level are averaged over about 0.1 eV, so beside a steep edge they take in its tail.", "The rest of the states lies in shells that aren't named, such as most elements' outer s, or in no orbital, as between the atoms. Most metals' empty p shells aren't projected on, so their neighbours' counts and shares take in part of that weight.", "The d shell of Sc is wide enough to take in part of the neighbours' states, so its weight in the filled states and at the Fermi level can be too high."], "values": {"filled_shells": {"Sc 3d": {"electrons_per_atom": 1.7, "centre_eV": -2.6, "lower_mark_eV": -5.8, "upper_mark_eV": -0.6}, "Zr 4d": {"electrons_per_atom": 2.9, "centre_eV": -2.85, "lower_mark_eV": -4.9, "upper_mark_eV": -0.9}, "Rh 4d": {"electrons_per_atom": 8.4, "centre_eV": -3.2, "lower_mark_eV": -5.3, "upper_mark_eV": -1.6}, "Si 3p": {"electrons_per_atom": 2.8, "centre_eV": -4.68, "lower_mark_eV": -6.4, "upper_mark_eV": -1.3}}, "states_at_the_fermi_level_per_eV_per_atom": 0.33, "mean_states_per_eV_per_atom_in_ranges_from_the_fermi_level": {"−1.5 to 0 eV": 0.45, "−0.3 to 0 eV": 0.29, "0 to 0.3 eV": 0.38, "0 to 1.5 eV": 0.75}, "shares_at_the_fermi_level_percent": {"Rh 4d": 37, "Sc 3d": 22, "Si 3p": 12, "Zr 4d": 8, "the rest": 22}, "states_at_the_fermi_level_per_eV_per_atom_of_its_element": {"Sc 3d": 0.36, "Zr 4d": 0.27, "Rh 4d": 0.24, "Si 3p": 0.19}}, "structure": {"cell": {"a": 9.461, "c": 3.514}, "sites": [["Sc", "4g", 0.172, 0.672, 0], ["Zr", "2a", 0, 0, 0], ["Rh", "2c", 0, 0.5, 0.5], ["Rh", "8j", 0.0713, 0.2135, 0.5], ["Si", "4g", 0.3749, 0.8749, 0]], "relaxed_in": "r²SCAN", "starting_structure": "a calculated one from the Alexandria database"}, "ground_state": {"method": "r²SCAN", "program": "our DFT code", "energy_above_hull_meV_per_atom": 16, "magnetic_order": "none"}, "notes_on_the_results": {"notes": ["Within 1.5 eV of the Fermi level the density of states, per eV and atom and averaged over about 0.1 eV, is highest (1.26) at +1.20 eV. Within 1.5 eV of the Fermi level it is lowest (0.26) at −0.25 eV."]}, "run_times": {"this_property": ["Our DFT code, r²SCAN single point with density of states (20 atoms, 160 k-points, 931-point k-mesh for the density of states): 1.8 min on 16 vCPUs (Intel Xeon)."]}}